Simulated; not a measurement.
{"about": "The threshold displacement energy is the least kinetic energy that one atom of a crystal has to be given for a defect to be left behind. It decides which ions and electrons damage the crystal in plasma etching, ion implantation and electron microscopy, and it depends strongly on the direction of the kick.", "case": "O, bonded to 1 Ga and 3 In, in InGaZnO4 (layered, Ga/Zn-ordered structure), kicked in one direction (about 3° off [0 0 1], 56° from pointing at a bonded neighbour)", "series": ["Displacing O, bonded to 1 Ga and 3 In, in InGaZnO4 (layered, Ga/Zn-ordered structure), as the kick's direction (indexed in axes of about 5.8, 3.3 and 8.6 Å) changes", "Displacing an atom Q, bonded to 3 A and 1 X, in crystals AXZQ4 of the layered, Ga/Zn-ordered structure, with the kick's direction fixed (about 3° off [0 0 1], 56° from pointing at a bonded neighbour), as the crystal changes"], "method": "Born–Oppenheimer molecular dynamics in r²SCAN, in VASP (plane waves to 400 eV, the PAW files In_d_GW, Ga_d_GW, Zn_GW, O_GW_new, the Γ point alone, no spin, and Gaussian smearing of 0.1 eV), in a cell of 182 atoms at the lattice constants of r²SCAN. One atom of the relaxed crystal is given the kick, and our own velocity Verlet integrator moves the atoms on VASP's forces. Friction on the half of the atoms that lie farthest from the kick stands in for the rest of the crystal. A trajectory ends once every atom is back on a site of its own element, though not necessarily its first one, or once the damage has stopped changing. What is left is then relaxed, and counts as damage if an atom is still out of place and the cell lies over 0.5 eV above the perfect one. The kick is raised in strides of 20%, or more while no atom gets far, and the first stride that leaves damage is halved. Where an atom first went over 1.8 bonds and came back, at under two thirds of the threshold, the kicks 9.5% on either side are tried too. This ordered crystal stands in for the films in chips, which are mostly amorphous.", "limits": "The nuclei are classical and start at rest, with no thermal or zero-point motion, which would blur the threshold. The electrons stay in their lowest state without spin, so excited states and doping play no part. The cell as a whole is neutral, though a vacancy and an interstitial in it can take opposite charges. Damage counts as lasting if it's still there at the end, however small the barrier to its healing, so much of it may not survive at room temperature. A stronger kick doesn't always leave more damage, and a narrow window of damage can be missed between the kicks that were tried, or below them.", "tests_of_the_method": "The cell's size, the friction and the rules for ending a trajectory were tested without DFT, on 180 thresholds in eight classical models of Si, diamond, SiC, GaN, CdTe, quartz and MgO, against longer runs in cells of about 4,000 atoms with no friction, and with the damage relaxed in both. Of the thresholds for any damage, 60% were the same and 86% within 20%, but 8% differed by over a factor of 1.5, and those for a vacancy and an interstitial did about as well. In the same models a search in steps of 9.5% found a lower window of damage in a tenth of the cases, a median 30% lower. The PAW files' errors at short range are from two free atoms' energy in r²SCAN, in VASP at 400 eV, less that with all electrons, in PySCF. Of 24 relaxed vacancy–interstitial pairs that were drawn at random (in Al2O3, AlN, GaAs, Ge, MgO, Si3N4, SiC, SiGe, SiO2), and run for 0.5 ps at about 250 K, 24 lasted. ", "lab_check": "In oxides this method missed its check against measurements. It sets r²SCAN's least threshold for a vacancy and an interstitial, over 10 to 16 directions, against one study's least threshold for each atom, as measured by irradiation with electrons: Al in Al2O3, 16.4 against 18 eV (−9%, Radiation Effects 74, 181 (1983)); O in Al2O3, 21.6 against 76 eV (−72%, Radiation Effects 74, 181 (1983)); O in MgO, 19.7 against 49 eV (−60%, J. Chem. Phys. 90, 807 (1989)). Other measurements for O in Al2O3 run from 40 to 90 eV. The median error is 60%, against a pass mark of 25%. Of the 3 pairs whose measured values differ by a factor of 1.5 or more, 3 are in the right order, against a mark of 80%, and the error in their log ratios is 81% of those ratios' size, against a mark of 50%. That is 3 of the 6 atoms that were planned, and the rest were left out for their cost and their little use in chips. Our damage may be among any element and has to last only a picosecond or less, whereas a measurement is put down to one element, and sees only defects that last far longer. The cause of the miss isn't known. These lowest pairs were each run for 0.5 ps at about 280 K and at 890 K. That of O in Al2O3 healed in one of its two runs, but the next lowest, at 23.7 eV, lasted, as did the other two.", "crystal_in_r²SCAN": {"name": "InGaZnO4 (layered, Ga/Zn-ordered structure)", "axes_in_which_directions_are_indexed_Å": {"a": [5.763, 0.0, 0.001], "b": [0.0, 3.3, 0.0], "c": [0.002, 0.0, 8.599]}, "volume_per_atom_Å³": 11.68, "masses_Da": {"In": 114.82, "Ga": 69.72, "Zn": 65.38, "O": 16.0}, "shortest_distance_between_the_supercell's_images_Å": 13.2, "the_struck_atom's_bonds_Å": {"Ga": [1.94], "In": [2.21, 2.21, 2.23]}, "the_struck_atom's_Bader_charge": -1.31, "mean_Bader_charges": {"In": 1.94, "Ga": 1.92, "Zn": 1.32, "O": -1.29}}, "direction": {"name": "about 3° off [0 0 1], 56° from pointing at a bonded neighbour", "unit_vector": [0.04, 0.034, 0.999], "atoms_near_its_line": [{"element": "In", "ahead_Å": 1.1, "aside_Å": 1.92}, {"element": "In", "ahead_Å": 1.22, "aside_Å": 1.85}, {"element": "O", "ahead_Å": 2.14, "aside_Å": 1.89}, {"element": "O", "ahead_Å": 2.32, "aside_Å": 1.81}, {"element": "Zn", "ahead_Å": 4.13, "aside_Å": 1.9}, {"element": "Ga", "ahead_Å": 4.26, "aside_Å": 1.74}, {"element": "O", "ahead_Å": 4.48, "aside_Å": 1.7}]}, "threshold_displacement_energy_in_r²SCAN": {"for_any_lasting_damage": {"eV": 15.0, "between_eV": [14.3, 15.7]}, "for_a_vacancy_and_an_interstitial": {"eV": 15.0, "between_eV": [14.3, 15.7]}, "about": "Each is the middle of the two kicks that it lies between. The second needs an empty site: one that is left over when as many sites as possible are each given an atom of their own, within 0.8 of their shortest bond, or 0.65 for an atom of another element that has a nearer site. The second is usually sought up to three times the first, or 153 eV. The first also counts switched bonds and swapped atoms, if they cost over 0.5 eV. Either counts damage among any of the crystal's elements, and not only the struck one."}, "kicks_tried_in_r²SCAN": [{"kick_eV": 11.9, "outcome": "no damage: the crystal healed", "farthest_move_of_the_struck_atom_Å": 2.48, "most_kinetic_energy_of_another_atom_eV": 0.9, "fs": 115, "steps": 59, "drift_in_energy_as_percent_of_the_kick": -1.7}, {"kick_eV": 14.3, "outcome": "no damage: the crystal healed", "farthest_move_of_the_struck_atom_Å": 3.0, "most_kinetic_energy_of_another_atom_eV": 1.1, "fs": 173, "steps": 68, "drift_in_energy_as_percent_of_the_kick": -2.2}, {"kick_eV": 15.7, "outcome": "damage (empty sites: 1 O; atoms between sites or sharing one: 1 O)", "farthest_move_of_the_struck_atom_Å": 5.57, "most_kinetic_energy_of_another_atom_eV": 1.1, "stored_energy_eV": 5.04, "fs": 653, "steps": 198, "drift_in_energy_as_percent_of_the_kick": -7.4}, {"kick_eV": 17.2, "outcome": "damage (empty sites: 1 O; atoms between sites or sharing one: 1 O)", "farthest_move_of_the_struck_atom_Å": 5.58, "most_kinetic_energy_of_another_atom_eV": 1.1, "stored_energy_eV": 5.07, "fs": 455, "steps": 151, "drift_in_energy_as_percent_of_the_kick": -5.6}], "course_of_the_weakest_damaging_kick_in_r²SCAN": {"kick_eV": 15.7, "columns": ["fs", "the struck atom's distance from its site, Å", "its kinetic energy, eV", "the cell's potential energy, eV"], "rows": [[2.45, 0.33, 14.93, 0.77], [4.09, 0.55, 13.85, 1.84], [5.76, 0.76, 12.54, 3.13], [8.37, 1.07, 10.47, 5.05], [12.2, 1.47, 8.01, 6.87], [18.96, 2.06, 5.18, 7.67], [27.37, 2.65, 2.98, 9.55], [43.29, 3.33, 0.7, 11.63], [63.42, 3.73, 0.14, 9.5], [94.01, 3.79, 0.02, 10.85], [139.01, 3.59, 0.04, 10.79], [210.26, 4.39, 0.0, 10.02], [311.51, 5.54, 0.01, 8.81], [469.0, 5.49, 0.02, 7.83]], "highest_potential_energy": {"eV": 11.78, "as_percent_of_the_kick": 75, "fs": 36.3, "the_struck_atom's_distance_from_its_site_Å": 3.09}, "most_kinetic_energy_of_another_atom": {"element": "O", "eV": 1.09, "fs": 24.4}, "closest_approaches_Å": {"Ga–Ga": 2.9, "Ga–In": 3.06, "Ga–O": 1.7, "Ga–Zn": 2.82, "In–In": 3.06, "In–O": 1.8, "In–Zn": 3.13, "O–O": 2.05, "O–Zn": 1.73, "Zn–Zn": 2.83}, "error_of_the_PAW_files_for_two_free_atoms_that_close_as_percent_of_the_kick": {"Ga–O": 0.7, "In–O": 0.2, "O–Zn": 0.4}}, "what_it_leaves_in_r²SCAN": {"kick_eV": 15.7, "the_struck_atom_ends": "between sites, 5.4 Å from its start", "empty_sites": [{"element": "O", "from_the_struck_atom's_site_Å": 0.0}], "atoms_out_of_place": 1, "those_atoms": [{"atom": "the struck O (number 8)", "moved_Å": 5.4, "nearest_site": "O", "from_that_site_Å": 1.89, "from_the_nearest_empty_site_or_its_periodic_image_Å": 5.4, "neighbours_Å": [["Ga", 1.94], ["Zn", 1.94], ["Zn", 2.14], ["Zn", 2.2]]}], "atoms_that_took_a_like_atom's_site": 0, "stored_energy_eV": 5.04, "stored_as_percent_of_the_kick": 32}, "energies_by_method": {"about": "Single points in VASP, without spin, on the r²SCAN structures from the kick of 15.7 eV, each less the perfect cell's energy in the same method. They show how far the methods agree on the energies behind the threshold, and aren't thresholds themselves.", "potential_energy_of_its_highest_frame": {"r²SCAN": {"eV": 11.78}, "PBEsol": {"eV": 10.82, "percent_over_r²SCAN": -8.2}, "RPBE": {"eV": 11.29, "percent_over_r²SCAN": -4.2}, "HSE06": {"eV": 12.2, "percent_over_r²SCAN": 3.5}, "with_other_settings": {"r²SCAN on four k-points": {"eV": 11.77, "percent_over_r²SCAN": -0.1}}, "the_methods_agree_on_its_sign": true}, "energy_stored_in_the_relaxed_damage": {"r²SCAN": {"eV": 5.04}, "PBEsol": {"eV": 4.67, "percent_over_r²SCAN": -7.3}, "RPBE": {"eV": 5.12, "percent_over_r²SCAN": 1.5}, "HSE06": {"eV": 4.96, "percent_over_r²SCAN": -1.7}, "with_other_settings": {"r²SCAN on four k-points": {"eV": 5.04, "percent_over_r²SCAN": -0.1}}, "the_methods_agree_on_its_sign": true}, "spin": "In r²SCAN, a start from parallel moments on the atoms around the damage finds no lower state with spin."}, "projectiles_from_r²SCAN's_threshold_for_any_damage": {"about": "The least energy with which each could hand a free atom of this element 15.0 eV, in one head-on collision. These aren't a real ion's thresholds: it loses energy on its way in and pushes on several atoms at once, but in a compound can hand on more by way of another element's atom.", "ions_eV": {"H": 67.3, "He": 23.4, "B": 15.6, "F": 15.1, "Ar": 18.4, "As": 25.9, "Xe": 38.7}, "electron_keV": 99.7}, "doubts": ["Some of these results are doubtful; see the notes after them."], "structures": {"about": "Lengths are in Å, positions are Cartesian, and atoms are counted from 0.", "primitive_cell": {"symbols": ["In", "In", "Ga", "Ga", "Zn", "Zn", "O", "O", "O", "O", "O", "O", "O", "O"], "cell": [[5.7629, 0.0, 0.0012], [0.0, 3.3002, 0.0], [-2.0026, 0.0, 8.5986]], "positions": [[1.8802, 1.6501, 4.2999], [4.7616, 0.0, 4.3005], [-0.0501, 1.6501, 7.3654], [3.8104, 1.6501, 1.2344], [2.8194, 0.0, 7.2937], [0.9409, 0.0, 1.3061], [1.958, 1.6501, 0.9223], [1.8024, 1.6501, 7.6775], [3.8109, 1.6501, 3.1772], [-0.0506, 1.6501, 5.4226], [4.7297, 0.0, 1.0303], [-0.9694, 0.0, 7.5695], [0.902, 0.0, 3.2909], [2.8583, 0.0, 5.3089]]}, "struck_atom_of_the_primitive_cell": 8, "supercell_in_primitive_vectors": [[-2, -1, -1], [1, -2, -1], [1, -3, 1]], "struck_atom_of_the_supercell": {"number": 8, "starts_at": [0.05, -8.25, -5.424]}, "supercell_after_the_kick_of_15.7_eV": {"symbols": ["In", "In", "Ga", "Ga", "Zn", "Zn", "O", "O", "O", "O", "O", "O", "O", "O", "In", "In", "Ga", "Ga", "Zn", "Zn", "O", "O", "O", "O", "O", "O", "O", "O", "In", "In", "Ga", "Ga", "Zn", "Zn", "O", "O", "O", "O", "O", "O", "O", "O", "In", "In", "Ga", "Ga", "Zn", "Zn", "O", "O", "O", "O", "O", "O", "O", "O", "In", "In", "Ga", "Ga", "Zn", "Zn", "O", "O", "O", "O", "O", "O", "O", "O", "In", "In", "Ga", "Ga", "Zn", "Zn", "O", "O", "O", "O", "O", "O", "O", "O", "In", "In", "Ga", "Ga", "Zn", "Zn", "O", "O", "O", "O", "O", "O", "O", "O", "In", "In", "Ga", "Ga", "Zn", "Zn", "O", "O", "O", "O", "O", "O", "O", "O", "In", "In", "Ga", "Ga", "Zn", "Zn", "O", "O", "O", "O", "O", "O", "O", "O", "In", "In", "Ga", "Ga", "Zn", "Zn", "O", "O", "O", "O", "O", "O", "O", "O", "In", "In", "Ga", "Ga", "Zn", "Zn", "O", "O", "O", "O", "O", "O", "O", "O", "In", "In", "Ga", "Ga", "Zn", "Zn", "O", "O", "O", "O", "O", "O", "O", "O", "In", "In", "Ga", "Ga", "Zn", "Zn", "O", "O", "O", "O", "O", "O", "O", "O"], "cell": [[-9.5233, -3.3002, -8.601], [7.7656, -6.6004, -8.5974], [3.7603, -9.9006, 8.5998]], "positions": [[-2.16, -8.26, -3.87], [1.1, -10.05, -4.1], [-3.96, -8.25, -1.25], [0.04, -8.25, -7.72], [-0.9, -9.76, -1.19], [-2.81, -9.87, -7.17], [-1.75, -8.25, -7.47], [-2.2, -8.31, -1.69], [-0.31, -7.98, -0.04], [-4.26, -8.24, -3.2], [0.92, -9.83, -7.4], [-4.79, -9.93, -0.96], [-2.88, -9.84, -5.18], [-0.81, -9.86, -3.36], [-1.87, -4.97, -4.32], [1.14, -6.43, -3.88], [-3.81, -4.95, -1.2], [0.06, -4.99, -7.28], [-0.94, -6.68, -1.33], [-2.8, -6.63, -7.2], [-1.78, -5.0, -7.6], [-1.95, -5.04, -0.89], [0.11, -4.97, -5.35], [-3.82, -4.96, -3.15], [0.94, -6.67, -7.44], [-4.8, -6.56, -0.97], [-2.89, -6.66, -5.2], [-0.85, -6.63, -3.37], [3.91, -14.87, -4.34], [6.77, -16.54, -4.32], [1.98, -14.89, -1.23], [6.03, -14.82, -7.35], [4.83, -16.49, -1.41], [3.02, -16.47, -7.37], [4.17, -14.84, -7.82], [3.82, -14.91, -0.89], [5.82, -14.96, -5.42], [1.99, -14.89, -3.18], [6.72, -16.65, -7.52], [1.07, -16.53, -0.99], [2.92, -16.48, -5.39], [4.84, -16.55, -3.34], [3.89, -11.56, -4.23], [6.73, -13.17, -4.51], [2.01, -11.62, -1.17], [5.73, -11.42, -7.25], [4.84, -13.26, -1.33], [3.01, -13.23, -7.34], [3.91, -11.48, -7.67], [3.87, -11.6, -0.91], [5.7, -11.34, -5.31], [2.02, -11.7, -3.13], [6.58, -13.0, -6.98], [1.06, -13.26, -0.99], [2.94, -13.22, -5.35], [4.9, -13.24, -3.32], [1.88, -11.57, 4.3], [4.78, -13.14, 4.26], [-0.08, -11.55, 7.38], [3.85, -11.57, 1.24], [2.77, -13.23, 7.32], [0.97, -13.22, 1.3], [1.99, -11.56, 0.93], [1.76, -11.55, 7.67], [3.82, -11.53, 3.17], [-0.06, -11.56, 5.43], [4.73, -13.25, 1.08], [-1.01, -13.19, 7.57], [0.91, -13.22, 3.3], [2.86, -13.22, 5.32], [3.86, -8.23, -4.26], [6.73, -9.85, -4.19], [1.86, -8.23, -1.11], [5.78, -8.22, -7.36], [4.8, -9.87, -1.25], [2.9, -9.87, -7.22], [3.92, -8.23, -7.64], [3.78, -8.22, -0.93], [5.77, -8.22, -5.41], [1.92, -8.31, -3.19], [6.7, -9.85, -7.58], [1.12, -9.99, -1.12], [2.87, -9.91, -5.25], [4.81, -9.84, -3.21], [1.84, -8.28, 4.29], [4.77, -9.87, 4.32], [-0.08, -8.27, 7.32], [3.85, -8.25, 1.23], [2.81, -9.92, 7.28], [0.93, -9.88, 1.26], [2.03, -8.25, 0.93], [1.76, -8.27, 7.67], [3.8, -8.28, 3.17], [-0.09, -8.26, 5.4], [4.76, -9.91, 1.01], [-1.01, -9.91, 7.58], [0.91, -9.93, 3.27], [2.85, -9.91, 5.31], [3.93, -4.88, -4.35], [6.73, -6.59, -4.35], [2.0, -4.84, -1.19], [5.81, -4.94, -7.41], [4.8, -6.59, -1.29], [2.92, -6.59, -7.21], [3.95, -4.98, -7.64], [3.86, -4.9, -0.87], [5.82, -4.93, -5.46], [2.11, -4.68, -3.15], [6.72, -6.6, -7.58], [1.2, -6.48, -1.46], [2.84, -6.57, -5.21], [4.86, -6.54, -3.28], [1.82, -4.96, 4.31], [4.65, -6.62, 4.24], [-0.07, -4.95, 7.34], [3.78, -4.96, 1.21], [2.78, -6.62, 7.27], [0.79, -6.67, 1.25], [1.89, -5.01, 0.85], [1.79, -4.94, 7.65], [3.69, -4.94, 3.12], [-0.1, -4.97, 5.41], [4.76, -6.6, 1.07], [-0.97, -6.62, 7.6], [0.93, -6.63, 3.27], [2.79, -6.63, 5.3], [1.83, -1.65, 4.24], [4.66, -3.28, 4.24], [-0.06, -1.61, 7.4], [3.82, -1.67, 1.21], [2.77, -3.27, 7.27], [0.91, -3.32, 1.31], [1.97, -1.68, 0.94], [1.8, -1.59, 7.74], [3.79, -1.63, 3.16], [-0.06, -1.59, 5.45], [4.75, -3.31, 1.08], [-0.95, -3.27, 7.55], [0.83, -3.3, 3.29], [2.77, -3.26, 5.29], [1.88, 1.64, 4.19], [4.77, -0.02, 4.32], [-0.11, 1.65, 7.19], [3.82, 1.57, 1.24], [2.84, -0.05, 7.18], [0.94, -0.03, 1.25], [1.98, 1.61, 0.92], [1.76, 1.63, 7.58], [3.82, 1.58, 3.19], [-0.05, 1.67, 5.32], [4.75, -0.04, 0.99], [-0.97, 0.05, 7.59], [0.86, -0.01, 3.24], [2.82, -0.01, 5.26], [7.66, -11.51, 4.3], [10.54, -13.18, 4.2], [5.71, -11.54, 7.35], [9.58, -11.54, 1.18], [8.62, -13.17, 7.27], [6.72, -13.2, 1.27], [7.72, -11.53, 0.9], [7.56, -11.56, 7.66], [9.57, -11.54, 3.14], [5.73, -11.51, 5.42], [10.5, -13.19, 1.02], [4.76, -13.15, 7.59], [6.7, -13.13, 3.25], [8.68, -13.16, 5.29], [7.65, -8.22, 4.35], [10.55, -9.95, 4.26], [5.73, -8.24, 7.37], [9.57, -8.24, 1.28], [8.6, -9.88, 7.3], [6.73, -9.89, 1.32], [7.71, -8.21, 0.96], [7.59, -8.21, 7.6], [9.6, -8.26, 3.21], [5.69, -8.22, 5.44], [10.5, -9.88, 1.04], [4.79, -9.89, 7.58], [6.68, -9.85, 3.31], [8.66, -9.89, 5.31]]}}, "notes_on_the_results": {"doubts": ["At 15.7 eV the total energy drifted by -1.2 eV, or 7% of the kick."]}, "run_times": ["r²SCAN relaxation of the crystal's own cell in VASP (14 atoms): 1,549 s on 16 vCPUs (Intel Xeon).", "r²SCAN relaxation in VASP (182 atoms): 1,929 s on 32 vCPUs (Intel Xeon).", "a leg of a r²SCAN trajectory in VASP, 14 runs (182 atoms): 2,889 to 7,435 s each on 32 vCPUs (AMD EPYC, Intel Xeon).", "r²SCAN relaxation after a trajectory, in VASP, 2 runs (182 atoms): 2,302 to 2,551 s each on 32 vCPUs (AMD EPYC, Intel Xeon).", "single points in VASP (r²SCAN, PBEsol, RPBE), 3 runs (182 atoms): 731 to 956 s each on 32 vCPUs (AMD EPYC).", "single point in VASP (r²SCAN), 4 runs (182 atoms): 898 to 3,528 s each on 32 vCPUs (AMD EPYC).", "single points in VASP (r²SCAN, HSE06), 3 runs (182 atoms): 6,375 to 12,636 s each on 32 vCPUs (AMD EPYC, Intel Xeon).", "r²SCAN single point in VASP, with Bader's charges by critic2 (182 atoms): 679 s on 32 vCPUs (Intel Xeon)."]}